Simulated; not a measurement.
{"formula": "Sc2GeS4", "space_group": "Pnma", "property": "surface energy and band edges", "of": {"face": "(0 0 1)", "termination": "Ge, with S at 1.46 Å and S at 2.21 Å beneath it as cut"}, "method": {"name": "r²SCAN on a slab, with HSE06 for the band edges that are marked so", "program": "dft", "known_error": "In our tests on ten faces, ionisation energies were on average 0.4 eV off in HSE06 and 0.8 in r²SCAN, and up to 1.1 and 1.7 too low (MgO), and seven faces' affinities 0.3 and 0.4 eV off on average, and up to 0.9 and 1.2; the surface energy is untested."}, "notes": ["The cut isn't flat, but goes round some atoms.", "The cut breaks 9.1 Ge–S (2.63 Å) and 4.5 Sc–S (2.56 Å) bonds per nm², for the two new faces together.", "The slab is bare and stoichiometric. A learned potential (PET-OMat) chose its cut and starting positions, from which r²SCAN relaxed it, with its middle held. A reconstruction may have been missed.", "The remaining notes are on the crystal's structure and ground state.", "The gap in r²SCAN is typically 20 to 30% too narrow, by our tests."], "structure": {"cell": {"a": 11.869, "b": 3.719, "c": 13.451}, "sites": [["Sc", "4c", 0.0797, 0.25, 0.1195], ["Sc", "4c", 0.0823, 0.25, 0.5863], ["Ge", "4c", 0.3055, 0.25, 0.329], ["S", "4c", 0.0827, 0.25, 0.9255], ["S", "4c", 0.2884, 0.25, 0.6644], ["S", "4c", 0.3784, 0.25, 0.9667], ["S", "4c", 0.4631, 0.25, 0.2204]], "relaxed_in": "r²SCAN", "starting_structure": "a calculated one from the Alexandria database", "slab": {"atoms": 56, "thickness_A": 26.9, "surface_cell": {"a": 3.72, "b": 11.87, "gamma": 90.0}}}, "values": {"surface_energy_J_per_m2": 0.43, "ionisation_energy_eV": 5.3, "electron_affinity_eV": 3.93, "ionisation_energy_hse06_eV": 5.46, "electron_affinity_hse06_eV": 3.58, "gap_at_face_eV": 1.37, "tensile_surface_stress_averaged_over_directions_N_per_m": 0.3, "outer_atoms_move_out_from_slab_middle_A": {"Ge": -0.6}}, "ground_state": {"method": "r²SCAN", "program": "dft", "energy_above_hull_meV_per_atom": 78, "magnetic_order": "none"}, "notes_on_the_results": {"notes": ["Another cut of this face gives 0.41 J/m²."]}, "run_times": {"this_property": ["The learned potential PET-OMat, first guess at the structure, which DFT may not use (28 atoms): 17 s on 4 vCPUs (Intel Xeon).", "The learned potential PET-OMat, screening and relaxations of candidate slabs, 5 runs: from 85 s (at most 128 atoms, 1 face) to 9.2 min (at most 128 atoms, 12 faces) on 16 vCPUs, summing to 20 min.", "r²SCAN relaxation in a fixed cell, 8 runs (cell with vacuum): from 20 s (28 atoms, 10 k-points, 6 steps) to 82 s (84 atoms, 6 k-points, 8 steps) on 16 vCPUs (Intel Xeon), summing to 6.1 min.", "r²SCAN single point, 9 runs (28 atoms): from 22 s (4 k-points, cell with vacuum) to 50 s (12 k-points, cell with vacuum) on 4 vCPUs (Intel Xeon), summing to 5.5 min.", "r²SCAN single point, 12 runs: from 16 s (56 atoms, 5 k-points, cell with vacuum) to 7.6 min (84 atoms, 60 k-points, cell with vacuum) on 16 vCPUs (Intel Xeon), summing to 24 min.", "r²SCAN single point with band energies, 4 runs (cell with vacuum): from 67 s (56 atoms, 12 k-points, bands at 21 k-points) to 3.6 min (84 atoms, 16 k-points, bands at 15 k-points) on 16 vCPUs (Intel Xeon), summing to 8.2 min.", "r²SCAN single point with band energies, 2 runs (28 atoms, bands at 1 k-point): 16 s (12 k-points) and 28 s (24 k-points) on 4 vCPUs (Intel Xeon).", "HSE06 single point with band energies (28 atoms, 24 k-points, bands at 1 k-point): 39 s on 32 vCPUs (Intel Xeon).", "HSE06 single point, 4 runs (cell with vacuum): from 51 s (28 atoms, 4 k-points) to 2.9 min (56 atoms, 5 k-points) on 16 vCPUs (Intel Xeon), summing to 6.7 min.", "Together these used 18 vCPU-hours.", "These runs were for 6 cuts of its faces together."]}}